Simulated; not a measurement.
{"formula": "CoMoTeO6", "space_group": "P2_12_12", "property": "quasiparticle band gap", "method": {"name": "G₀W₀ from r²SCAN, without phonons or spin–orbit coupling, but for the values that name the coupling", "program": "VASP 6.6.1", "known_error": "In our tests on 16 magnetic insulators of 3d metals, G₀W₀ from r²SCAN missed the measured gap, mostly an optical one, by 0.35 eV on average and by 1.1 at worst, and was usually too narrow."}, "notes": ["The d orbitals of Co are filled as in the ground state, but neither r²SCAN nor G₀W₀ has a U.", "Excitations within a partly filled d shell can absorb light far below this gap.", "VASP gives the quasiparticle levels, in the ground state's magnetic order, and our own scripts extrapolate them in k-points and basis and interpolate them between k-points.", "Coordinates of k are in the reciprocal axes of the conventional cell.", "The remaining notes are on the crystal's structure and ground state.", "r²SCAN+U+rVV10 can choose the wrong magnetic order, or give one to a crystal that really has none."], "caution": "Some of these results are doubtful; see the notes after them.", "values": {"band_gap_eV": 3.09, "gap_type": "indirect, but nearly direct", "valence_top_at": "zone-boundary point k = (0.5, 0.5, 0)", "conduction_bottom_at": "zone-boundary point k = (0.5, 0, 0.5)", "least_direct_gap_eV": 3.14, "least_direct_gap_at": "zone-boundary point k = (0.5, 0, 0.5)", "numerical_error_eV": 0.09, "band_gap_with_spin_orbit_eV": 3.08, "band_gap_in_r²SCAN_eV": 1.78, "quasiparticle_weight_at_valence_top": 0.67, "quasiparticle_weight_at_conduction_bottom": 0.76}, "structure": {"cell": {"a": 5.058, "b": 5.218, "c": 8.758}, "sites": [["Co", "2a", 0, 0, 0.0232], ["Mo", "2b", 0, 0.5, 0.6912], ["Te", "2b", 0, 0.5, 0.25], ["O", "4c", 0.1574, 0.7108, 0.5722], ["O", "4c", 0.2194, 0.3181, 0.1098], ["O", "4c", 0.2451, 0.8143, 0.2033]], "relaxed_in": "r²SCAN+U+rVV10 (U = 2.3 eV on Co and 2.7 eV on Mo)", "starting_structure": "a measured one from the Crystallography Open Database"}, "ground_state": {"method": "r²SCAN+U+rVV10", "program": "our DFT code", "energy_above_hull_meV_per_atom": 12, "band_gap_eV": 2.72, "band_gap_with_spin_orbit_eV": 2.7, "magnetic_order": "antiferromagnetic"}, "notes_on_the_results": {"notes": ["Other k-points, in another valley or along a flat band, lie so near an edge in energy that whether the gap is direct is too close to tell.", "By their charge within the atoms' spheres, the states at the top are 80% Co d, and those at the bottom 44% Mo d and 16% O p. In these runs r²SCAN's own gap is 1.78 eV, and these two states lie 1.91 eV apart in it. The electrons' permittivity ε∞, in the RPA on r²SCAN's orbitals, is 4.6 on the finest mesh. The quasiparticles' weights Z are 0.67 at the top and 0.76 at the bottom.", "Convergence: meshes of 4 and 16 k-points, with the screening and the empty bands cut off at 100 eV, put the two edge states 3.31 eV apart. Extrapolating the mesh changes that by 0.00 eV, and extrapolating the basis by −0.21 eV. These steps are numerical, and only their sum is G₀W₀'s gap. The basis's effect was found on a coarse mesh, with cutoffs of up to 360 eV, and carried to these states by a fit on their orbitals. The gap's numerical error is about ±0.09 eV, mostly from the basis.", "With spin–orbit coupling and the spins along c, the gap is 3.08 eV. The shifts are those of like states in self-consistent r²SCAN+U, at the edges' k-points and others near them in energy. That run has a U of 4 eV, starts from the collinear filling of the d orbitals, and tries no other."]}, "run_times": {"this_property": ["Our DFT code, r²SCAN+U+rVV10 single point with band energies (18 atoms, 150 k-points, bands at 3 k-points, spin-polarised): 30 s on 16 vCPUs (Intel Xeon)."]}}